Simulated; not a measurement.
{"formula": "Ca2BiO2(AsO4)", "space_group": "Cmc2_1", "property": "vacancy", "of": {"defect": "Bi vacancy", "charge": 0}, "method": {"name": "r²SCAN supercell, relaxed in a fixed cell", "program": "dft", "known_error": "In 25 pure metals the vacancy's energy was 0.3 eV from the measured one on average and up to 1.1 eV off, and five vacancies other than O's in compounds with a gap were 0.2 to 1.1 eV too low; no alloy or metallic compound was checked, and of magnetic compounds only two oxides, whose O vacancies were 0.3 and 0.9 eV too high."}, "notes": ["It is in a supercell of 80 atoms that repeats every 10.5 Å.", "In the compound the chemical potential of Bi is at most its element's, and wherever it is lower, the vacancy costs less by as much.", "Only the neutral defect was calculated, though in a crystal with a gap a charged one may cost less.", "The values leave out spin–orbit coupling.", "The remaining notes are on the crystal's structure and ground state.", "With spin–orbit coupling a gap in r²SCAN is usually too narrow, so it needn't be nearer the real one than the gap without."], "caution": "Some of these results are doubtful; see the notes after them.", "values": {"formation_energy_with_its_atom_put_in_its_element_eV": 6.63, "the_same_with_no_atom_moved_eV": 8.27, "element_as": "rhombohedral Bi (space group R-3m)", "change_of_net_moment_muB": 1.0}, "structure": {"cell": {"a": 8.872, "b": 11.927, "c": 5.553}, "sites": [["Ca", "8b", 0.1973, 0.1061, 0], ["Bi", "4a", 0, 0.4099, 0.0096], ["As", "4a", 0, 0.1821, 0.4561], ["O", "4a", 0, 0.0522, 0.3276], ["O", "4a", 0, 0.1823, 0.7599], ["O", "8b", 0.1523, 0.4977, 0.7498], ["O", "8b", 0.1566, 0.2447, 0.344]], "relaxed_in": "r²SCAN", "starting_structure": "a measured one from the Crystallography Open Database"}, "ground_state": {"method": "r²SCAN", "program": "dft", "energy_above_hull_meV_per_atom": 0, "magnetic_order": "none"}, "notes_on_the_results": {"notes": ["Relaxing moves the nearest atoms: 4 O by between 0.40 Å inwards and 0.19 Å outwards. That counts only the distance from the site, and the whole move is up to 1.02 Å. The distances that shorten by 0.4 Å or more, to under 3.6 Å, are 1 O–O from 2.78 to 1.33 Å, 1 Ca–O from 4.56 to 3.52 Å, 1 As–O from 4.12 to 3.57 Å, 1 O–O from 4.08 to 3.35 Å and 1 O–O from 3.93 to 3.36 Å.", "The crystal's gap in r²SCAN is 3.80 eV, and the vacancy leaves 1.0 empty states in it, about 1.5 eV above the valence band, and 2.0 empty states in it, about 3.5 eV above the valence band. Its filled levels lie up to about 0.2 eV above the valence band.", "Many real oxides, nitrides and halides trap a hole on one or two anions beside a cation's vacancy, and a functional without exact exchange tends to spread it. So such a vacancy's empty levels may lie much deeper in the gap, and nothing here shows that it is a shallow acceptor.", "A learned potential (PET-OMat) gave DFT its first guess. It also pushed the atoms around this vacancy to look for other minima, and the lowest that it reached in that way led DFT to a higher form. Six further starting structures for DFT had a new bond between two of the vacancy's anions, or one anion moved into the empty site. One of the first kind gave the lowest form. Also relaxed: the same site from a starting structure with an anion in the empty site, 0.16 eV higher (its largest move is O's 1.42 Å and its shortest new contact is O–O at 1.33 Å); the same site from a pushed guess, 0.24 eV higher (its largest move is O's 0.71 Å, its shortest new contact is O–O at 1.34 Å and its highest filled level lies about 0.3 eV above the valence band); the same site from a starting structure with bonded anions, 0.27 eV higher (its largest move is O's 3.46 Å, its shortest new contact is O–O at 1.33 Å and its highest filled level lies about 0.6 eV above the valence band); the same site from a starting structure with bonded anions, 0.61 eV higher; the same site from its first guess, 0.84 eV higher.", "The remaining notes are on the crystal's structure and ground state.", "Without spin–orbit coupling, a wide gap in r²SCAN of an oxide of Bi is typically within about 10% of the measured edge of absorption."]}, "run_times": {"this_property": ["The learned potential PET-OMat, relaxations of a supercell with a vacancy (79 atoms, 1 defect position): 93 s on 16 vCPUs (AMD EPYC).", "r²SCAN relaxation in a fixed cell, 19 runs (8 k-points): from 40 s (79 atoms, spin-polarised, 7 steps) to 2.7 min (79 atoms, spin-polarised, 11 steps) on 16 vCPUs, summing to 25 min.", "r²SCAN single point, 21 runs (79 atoms, spin-polarised): from 25 s (8 k-points) to 87 s (16 k-points) on 16 vCPUs (AMD EPYC), summing to 16 min.", "r²SCAN single point, 2 runs (20 atoms): 13 s (32 k-points) and 19 s (64 k-points) on 4 vCPUs (AMD EPYC).", "Together these used 11 vCPU-hours.", "Its runs, timed or not, include those on the perfect crystal, but not any shared ones behind its element's energy."]}}